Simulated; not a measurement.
{"formula": "Co5RhIr4", "space_group": "P-1", "property": "Mössbauer parameters", "of": {"nucleus": "193Ir"}, "method": {"name": "r²SCAN", "program": "dft", "known_error": "These runs use the DFT code's usual PAW data, as the ground state did."}, "notes": ["The hyperfine field rests on the calculated magnetic order, leaves out its orbital and dipolar parts, which can be as large, and isn't given as a value. It has hardly been tested at this nucleus, and may be several times off.", "Spin–orbit coupling is left out, which can move the gradients at and beside Ir. In our tests it moved some heavy elements' by next to nothing, and Bi's in Bi₂Se₃ by over half.", "The gradients are those of the magnetic state, whose order, uneven filling of the orbitals or slight distortion can give a site a gradient or an asymmetry that the structure's symmetry forbids.", "The remaining notes are on the crystal's structure and ground state.", "r²SCAN puts the magnetic metals Cr, Fe and Co too low in energy beside many of their compounds, so one that has been made can seem unstable, most of all where that element is among its competing phases.", "r²SCAN can give a metal moments that are too large, or that the real one lacks, and can choose the wrong order."], "caution": "The crystal's structure or ground state is in some doubt; see the notes after the results.", "structure": {"cell": {"a": 4.412, "b": 5.166, "c": 6.011, "alpha": 76.55, "beta": 74.17, "gamma": 77.29}, "sites": [["Co", "1a", 0, 0, 0], ["Co", "2i", 0.199, 0.8007, 0.5981], ["Co", "2i", 0.3987, 0.6017, 0.2018], ["Rh", "1c", 0, 0.5, 0], ["Ir", "2i", 0.2, 0.3, 0.5994], ["Ir", "2i", 0.4025, 0.1013, 0.1988]], "relaxed_in": "r²SCAN", "starting_structure": "a calculated one from the Alexandria database"}, "values": {"sites": {"Ir1": {"isomer_shift_mm_per_s": 0.59, "quadrupole_splitting_mm_per_s": 1.67, "Vzz_1e21_V_per_m2": 10.7, "asymmetry": 0.27, "Vzz_axis": "at 46° to its shortest bond (to Co)", "contact_hyperfine_field_T": null}, "Ir2": {"isomer_shift_mm_per_s": 0.59, "quadrupole_splitting_mm_per_s": 1.63, "Vzz_1e21_V_per_m2": 10.4, "asymmetry": 0.28, "Vzz_axis": "at 47° to its shortest bond (to Co)", "contact_hyperfine_field_T": null}}, "mean_isomer_shift_mm_per_s": 0.59}, "ground_state": {"method": "r²SCAN", "program": "dft", "energy_above_hull_meV_per_atom": 73, "magnetic_order": "antiferromagnetic"}, "notes_on_the_results": {"notes": ["The parameters are for atoms at rest. Velocities are for the γ ray of 73 keV. The splitting has the sign of eQVzz, for the ground level's tabulated quadrupole moment Q of +751 mb (Stone, IAEA, INDC(NDS)-0833, 2021). A site's number counts its element's sites in the structure's order.", "At Ir1 the calculation gives a contact hyperfine field of size 0.7 T.", "At Ir2 the calculation gives a contact hyperfine field of size 2.4 T.", "By Löwdin's projections in the DFT code, Ir1's d orbitals hold 8.03 electrons, and dxy + dx²−y² − (dxz + dyz)/2 − dz² is −0.07, with z along the axis of Vzz; Ir2's d orbitals hold 8.03 electrons, and dxy + dx²−y² − (dxz + dyz)/2 − dz² is −0.08, with z along the axis of Vzz. These counts move charge from anions to cations, so they compare only between sites with like neighbours, and to about 0.03 electron. A positive imbalance makes Vzz more positive, but uneven p orbitals, which aren't counted, often outweigh it.", "The isomer shift is against Ir metal, from the density at the nucleus by a straight line that is fitted to the measured shifts of 7 sites. So few sites make the known error itself unsure, and five of them are complex ions, which we calculated in salts of our own choice.", "The remaining notes are on the crystal's structure and ground state.", "Against the structure on which the magnetic orders were first compared, the lowest one's relaxation strains the crystal by up to 3.3%."]}, "run_times": {"this_property": ["r²SCAN single point with electric field gradients (20 atoms, 847 k-points, spin-polarised): 12 min on 60 vCPUs (Intel Xeon).", "r²SCAN single point with electric field gradients on a coarser k-mesh as a check (20 atoms, 336 k-points, spin-polarised): 4.6 min on 16 vCPUs (Intel Xeon).", "r²SCAN single point (20 atoms, 384 k-points, spin-polarised): 13 min on 16 vCPUs (Intel Xeon).", "Together these used 17 vCPU-hours."]}}